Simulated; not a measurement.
{"formula": "SnGeF6", "space_group": "C2/m", "property": "band gap under pressure", "method": {"name": "r²SCAN, from cells of slightly less and more volume with the shape and atoms relaxed, at 0 K", "program": "dft", "known_error": "In our tests of r²SCAN on nine mostly stiff crystals without moments, the gap's dE/d ln V was on average 1.0 eV from the measured one and its dE/dP 7 meV per GPa, though a soft crystal's error per GPa can be many times that."}, "notes": ["The slopes leave out spin–orbit coupling, which can change them.", "The remaining notes are on the crystal's structure and ground state.", "The gap of a halide in r²SCAN is typically 25 to 35% too narrow, by our tests."], "structure": {"cell": {"a": 6.74, "b": 6.614, "c": 5.008, "beta": 109.04}, "sites": [["Sn", "2a", 0, 0, 0], ["Ge", "2d", 0, 0.5, 0.5], ["F", "4i", 0.2358, 0, 0.5089], ["F", "8j", 0.0808, 0.3108, 0.7749]], "relaxed_in": "r²SCAN", "starting_structure": "a calculated one from the Open Quantum Materials Database"}, "values": {"gap_slope_with_pressure_meV_per_GPa": null, "gap_slope_with_log_volume_eV": null, "least_direct_gap_slope_with_log_volume_eV": null, "hydrostatic_bulk_modulus_GPa": null}, "ground_state": {"method": "r²SCAN", "program": "dft", "energy_above_hull_meV_per_atom": 38, "band_gap_eV": 4.7, "band_gap_with_spin_orbit_eV": 4.65, "magnetic_order": "none"}, "notes_on_the_results": {"notes": ["Under pressure the cell has a strain that costs next to nothing, so no slope is given.", "The remaining notes are on the crystal's structure and ground state.", "The crystal lies 38 meV per atom above another structure of this formula, one from Alexandria in space group C2/c."]}, "run_times": {"this_property": ["r²SCAN relaxation in a fixed cell, 5 runs (8 atoms, 360 k-points): from 7 s (1 step) to 17 s (4 steps) on 16 vCPUs, summing to 61 s."]}}